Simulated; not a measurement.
{"formula": "Mg3Ag4Ga4", "space_group": "C2/m", "property": "orbital make-up of the electronic states", "method": {"name": "r²SCAN, with Löwdin's projections of the states", "program": "our DFT code", "known_error": "In our tests on 61 crystals, our DFT code and VASP agreed within 0.05 eV on a centre and 1 point on a share nine times in ten, but another choice of orbitals often changes a share by 10 to 60% of itself, and typically moves a centre by 0.1 eV, or by 0.3 for an early metal's d and 0.7 for a metal's p."}, "notes": ["Our DFT code projects the states on free atoms' orbitals, made orthogonal by Löwdin's method, and our own script averages over energy, so counts and shares are approximate.", "A shell's centre is the mean energy of the middle 80% of its filled states, over all its element's atoms, and its marks are the means around their 10% and 90% points. Its count includes its share of the bonds, so a formally empty shell has one too.", "Energies are from the Fermi level, and states are counted down to −12 eV, or −17 for Ga 4s and Ga 4p. A shell may have gaps between its marks, so its centre is a mean and needn't be a level. Weight in a distant band can pull a mark far out, and the centre too.", "Densities of states are of both spins, and are converged to about 5%, except beside narrow peaks and in dips. Those at the Fermi level are averaged over about 0.1 eV, so beside a steep edge they take in its tail.", "The rest of the states lies in shells that aren't named, such as most elements' outer s, or in no orbital, as between the atoms. Most metals' empty p shells aren't projected on, so their neighbours' counts and shares take in part of that weight."], "structure": {"cell": {"a": 28.122, "b": 4.546, "c": 3.076, "beta": 95.77}, "sites": [["Mg", "2a", 0, 0, 0], ["Mg", "4i", 0.3618, 0, 0.8657], ["Ag", "4i", 0.0907, 0, 0.5829], ["Ag", "4i", 0.2681, 0, 0.2649], ["Ga", "4i", 0.1834, 0, 0.6792], ["Ga", "4i", 0.4546, 0, 0.4585]], "relaxed_in": "r²SCAN", "starting_structure": "a calculated one from the Alexandria database"}, "values": {"filled_shells": {"Ag 4d": {"electrons_per_atom": 9.8, "centre_eV": -5.55, "lower_mark_eV": -6.4, "upper_mark_eV": -4.3}, "Ga 4s": {"electrons_per_atom": 1.4, "centre_eV": -6.54, "lower_mark_eV": -9.4, "upper_mark_eV": -1.9}, "Ga 4p": {"electrons_per_atom": 2.8, "centre_eV": -3.29, "lower_mark_eV": -7.1, "upper_mark_eV": -0.6}}, "states_at_the_fermi_level_per_eV_per_atom": 0.31, "mean_states_per_eV_per_atom_in_ranges_from_the_fermi_level": {"−1.5 to 0 eV": 0.29, "−0.3 to 0 eV": 0.27, "0 to 0.3 eV": 0.3, "0 to 1.5 eV": 0.3}, "shares_at_the_fermi_level_percent": {"Ga 4p": 59, "Ga 4s": 8, "Ag 4d": 7, "the rest": 25}, "states_at_the_fermi_level_per_eV_per_atom_of_its_element": {"Ag 4d": 0.061, "Ga 4s": 0.071, "Ga 4p": 0.5}}, "ground_state": {"method": "r²SCAN", "program": "our DFT code", "energy_above_hull_meV_per_atom": 23, "magnetic_order": "none"}, "notes_on_the_results": {"notes": ["Within 1.5 eV of the Fermi level the density of states, per eV and atom and averaged over about 0.1 eV, is highest (0.33) at +1.30 eV. Within 1.5 eV of the Fermi level it is lowest (0.25) at −1.35 eV.", "The remaining notes are on the crystal's structure and ground state.", "The crystal's relaxation began in space group P-1 with 11 atoms in the primitive cell, and ended within 0.03 Å of the higher symmetry of space group C2/m."]}, "run_times": {"this_property": ["Our DFT code, r²SCAN single point with density of states (11 atoms, 288 k-points, 1,575-point k-mesh for the density of states): 70 s on 16 vCPUs (AMD EPYC)."]}}